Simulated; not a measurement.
{"formula": "NbS2I2", "space_group": "P-1", "property": "spin–orbit splittings at the band edges", "method": {"name": "r²SCAN with spin–orbit coupling", "program": "dft", "known_error": "In our tests on 11 semiconductors with no atom heavier than tellurium, r²SCAN's split-off energies were typically 5% under the measured ones (in Carrier and Wei, arXiv:cond-mat/0403409), while its gaps are usually too narrow, and its spin splittings have had only one test against measurement (Sakano et al., arXiv:1205.3005)."}, "notes": ["The bands, and so the gap, were made self-consistent with spin–orbit coupling, with no atom moved.", "The crystal has an inversion, which with time reversal keeps every level twofold, so no band's spins are split.", "Coordinates of k are in the reciprocal axes of the conventional cell.", "The remaining notes are on the crystal's structure and ground state.", "The gap in r²SCAN+rVV10 is typically 20 to 30% too narrow, by our tests."], "structure": {"cell": {"a": 6.839, "b": 6.856, "c": 7.876, "alpha": 88.9, "beta": 115.73, "gamma": 117.23}, "sites": [["Nb", "2i", 0.123, 0.3796, 0.0012], ["S", "2i", 0.1539, 0.551, 0.2948], ["S", "2i", 0.18, 0.7248, 0.8744], ["I", "2i", 0.2718, 0.0803, 0.2394], ["I", "2i", 0.3306, 0.3129, 0.7593]], "relaxed_in": "r²SCAN+rVV10", "starting_structure": "a guess, made by putting other elements into another crystal's structure, and relaxing or resizing it with learned potentials"}, "values": {"r²SCAN_gap_without_the_coupling_eV": 1.55, "r²SCAN_gap_with_the_coupling_eV": 1.53, "valence_top_at": "near k = (−0.29, 0.27, 0.48)", "conduction_bottom_at": "near k = (−0.5, 0.5, 0.42)", "valence_spin_splitting_meV": 0, "valence_spin_splitting_coefficient_α_eV_Å": 0, "conduction_spin_splitting_meV": 0, "conduction_spin_splitting_coefficient_α_eV_Å": 0}, "ground_state": {"method": "r²SCAN+rVV10", "program": "dft", "energy_above_hull_meV_per_atom": 0, "magnetic_order": "none"}, "notes_on_the_results": {"notes": ["Without the coupling, neither edge is a threefold level that lies clear of the other bands, so no split-off energy is given."]}, "run_times": {"this_property": ["r²SCAN single point (10 atoms, 48 k-points): 17 s on 4 vCPUs (Intel Xeon).", "r²SCAN single point (10 atoms, 168 k-points): 7 s on 16 vCPUs (AMD EPYC).", "r²SCAN single point with band energies, 2 runs (10 atoms, 48 k-points): 8 s (bands at 52 k-points) and 11 s (bands at 126 k-points) on 16 vCPUs (Intel Xeon).", "r²SCAN single point with band energies (10 atoms, 48 k-points, bands at 45 k-points): 28 s on 4 vCPUs (Intel Xeon).", "r²SCAN+SOC single point with band energies (10 atoms, 48 k-points, with a search for the band edges over many further k-points): 22 s on 16 vCPUs (Intel Xeon).", "Together these used 16 vCPU-minutes."]}}